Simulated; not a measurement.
{"formula": "Na3DyCl6", "space_group": "P2_1/c", "property": "point defect", "of": {"defect": "O on Cl's site", "site": ["Cl", "4e", 0.2518, 0.6917, 0.4205]}, "method": {"name": "r²SCAN+rVV10 supercell at one k-point, searched from several starting structures in PBEsol, corrected for its size, and set against HSE06's band edges", "program": "VASP 6.6.1, with our DFT code for the band edges and the permittivity, and pydefect 0.10.1 for the correction", "known_error": "Twenty-four acceptors' levels were 0.26 eV from measured ones on average, and mostly too deep; formation energies were 0.5 eV off for Schottky and Frenkel pairs, nearly all in halides, and a like calculation of neutral oxygen vacancies was 0.8 eV off."}, "notes": ["Charges from +3 to −1 were calculated, in a supercell of 60 atoms whose images lie 9.9 Å apart. There, at one mean-value k-point, away from Γ, VASP relaxed 20 defect structures with PBEsol, and then, with r²SCAN+rVV10, the best at each charge that the defect held. A relaxation stops, often at its first step in the second functional, once it is predicted to gain under 4 meV more in the first or 8 meV in the second, and that gain is counted. One that runs out of steps may have up to 50 meV left. The size correction (after Kumagai and Oba) uses a static permittivity taken as 7 to 40 by axis. In our DFT code's perturbation theory with r²SCAN a polar vibration is too near zero in frequency to fix the permittivity, and that vibration is taken as real and very soft. Of three sites it is on the one that is lowest at a charge of −1, by 0.01 and 0.01 eV in PBEsol. Its other charges were started only there, and on another site its levels may differ.", "The remaining notes are on the crystal's structure and ground state.", "Dy is calculated as trivalent, with its 4f electrons held in the core, so their moment and levels are left out. Its PAW file is pslibrary's, regenerated with an added f projector that was set by agreement with VASP.", "The gap in r²SCAN+rVV10 is usually too narrow, but the 4f levels that are left out, above all Pr's and Tb's, can really lie inside a wide gap, and make the real one narrower still."], "caution": "Some of these results are doubtful; see the notes after them.", "structure": {"cell": {"a": 6.7, "b": 7.226, "c": 11.932, "beta": 122.89}, "sites": [["Na", "2a", 0, 0, 0], ["Na", "4e", 0.2077, 0.0882, 0.7418], ["Dy", "2d", 0.5, 0, 0.5], ["Cl", "4e", 0.1114, 0.1802, 0.4313], ["Cl", "4e", 0.2518, 0.6917, 0.4205], ["Cl", "4e", 0.4052, 0.0625, 0.2576]], "relaxed_in": "r²SCAN+rVV10", "starting_structure": "a measured one from the Crystallography Open Database"}, "values": {"host_band_gap_eV": 6.77, "stable_charges": [2, 1, 0, -1], "transition_levels": [{"charges": "+2/+1", "above_valence_band_eV": 0.51, "below_conduction_band_eV": 6.26}, {"charges": "+1/0", "above_valence_band_eV": 1.5, "below_conduction_band_eV": 5.26}, {"charges": "0/-1", "above_valence_band_eV": 1.9, "below_conduction_band_eV": 4.86}], "formation_energy_with_fermi_level_at_valence_band_top_eV": {"+2": 1.11, "+1": 1.62, "0": 3.12, "-1": 5.02}, "formation_energy_with_fermi_level_in_mid_gap_eV": 1.64, "growth_for_these_energies": {"favours_the_defect": "most", "chemical_potentials_from_elements_at_0_K_eV": {"O": -2.2, "Cl": -1.2}, "in_equilibrium_with": ["the phases into which the crystal would decompose, in its place", "Cl₂ gas at 1000 K and 1 bar", "solid DyCl₃ from the Materials Project", "solid DyOCl from the Materials Project"]}, "unpaired_electrons": {"+2": 1, "+1": 0, "0": 1, "-1": 0}, "capture_of_a_carrier": {"charge_before": 0, "captures": "electron", "zero_phonon_line_eV": 4.86, "relaxation_energy_eV": 1.95, "mean_phonon_energy_meV": 29, "huang_rhys_factor": 66.2, "classical_barrier_to_nonradiative_capture_eV": 1.09, "emission_peak_if_radiative_eV": 2.92, "emission_width_at_300_K_eV": 0.79}}, "ground_state": {"method": "r²SCAN+rVV10", "program": "our DFT code", "energy_above_hull_meV_per_atom": 7, "magnetic_order_without_4f_moments": "none"}, "notes_on_the_results": {"notes": ["Aligned by the mean electrostatic potential, HSE06's valence-band top lies 0.55 eV below r²SCAN+rVV10's, and its conduction-band bottom 0.29 eV above r²SCAN+rVV10's, whose gap is 5.92 eV with the supercell's settings. The 4f electrons of Dy are held in the core, so any band edge, level or trapping that they would bring is left out. Unless it is said below, a deep level stays put while those edges move, so its depth changes by that edge's shift.", "At a charge of −1, it has 1 Dy at 1.98 Å and 3 Na at 2.24 to 2.37 Å, where Cl had 1 Dy at 2.63 Å and 3 Na at 2.72 to 3.05 Å, and lies 0.5 Å off the site, and one Na atom has moved 1.1 Å towards the defect's site. At a charge of 0, with one unpaired electron and 90% of the atoms' spin on one O, it has 1 Dy at 2.26 Å and 3 Na at 2.50 to 2.74 Å, where Cl had 1 Dy at 2.63 Å and 3 Na at 2.72 to 3.05 Å, and lies 0.3 Å off the site, and one Na atom has moved 0.8 Å towards the defect's site. At a charge of +1, it has 1 Cl at 1.67 Å, 1 Dy at 2.26 Å and 1 Na at 2.43 Å, where Cl had 1 Dy at 2.63 Å and 3 Na at 2.72 to 3.05 Å (of which 2 Na are now 3.30 to 3.54 Å away), and lies 1.1 Å off the site, and one Cl atom has moved 1.4 Å towards the defect's site. At a charge of +2, with one unpaired electron and 93% of the atoms' spin on one O and two Cl, it has 1 Cl at 1.59 Å and 1 Dy at 2.33 Å, where Cl had 1 Dy at 2.63 Å and 3 Na at 2.72 to 3.05 Å (of which 3 Na are now 3.47 to 3.62 Å away), and lies 0.9 Å off the site, and one Cl atom has moved 2.5 Å towards the defect's site.", "The competing phases have Dy only as trivalent, so a real phase with another valence could raise the defect's least cost. These energies put the crystal 7 meV per atom above its competing phases of other formulas, which is within the functional's error, so it is taken as level with them, which narrows the chemical potentials' range or fixes them.", "At a charge of 0 the defect can capture an electron from the conduction-band bottom, which frees 4.86 eV. The atoms then move, by 12.3 amu^½ Å in mass-weighted distance, and give 1.95 eV to phonons, so the emission peaks at 2.92 eV. Of that relaxation, 0.49 eV is the correction for the cell's size, mostly for the ions' polarisation beyond it. The motion and its forces are only those within the cell. By the forces that set off that motion, the phonons' mean energy is 29 meV, and so the Huang–Rhys factor is 66. That makes the band 0.56 eV wide at half its height in the cold, and 0.79 eV at 300 K. The two states' parabolas cross 1.1 eV up, which is the classical barrier to capture without light. Any error in HSE06's gap passes into these energies. Stiff modes rule the phonons' mean energy, so the Huang–Rhys factor is a lower bound. The electron is taken from its band's edge, though by this method it first traps itself in this crystal, by 0.83 eV, which would lower the zero-phonon line by as much. In our tests in GaN, this method's emission peaks were 0.15 to 0.9 eV too low.", "At a charge of +3 and 0 at least one starting structure didn't settle, or rearranged the whole cell, and is left out.", "With the Fermi level at the valence-band top, the formation energy is 2.52 eV at a charge of +3. By these runs that charge is never stable, and in a larger cell the defect may not keep it.", "Cl₂ and O₂ are taken as no richer than at 1000 K and 1 bar, and all else is at 0 K. With the Fermi level less than 1.74 eV below the conduction-band bottom its energy is below zero, so it would form until it had pushed the Fermi level back.", "The level (+2/+1) lies inside r²SCAN's own valence band, and would leave the gap if it moved with that edge to HSE06's. By this method, the last hole at a charge of +2 is bound hardly more deeply, if at all, than one that traps itself in the perfect crystal, which gains 1.20 eV with its self-interaction avoided. So it may belong or pass to the host, and that charge may not be stable. Only the nearest neighbours are listed, so longer bonds may be left out. HSE06 often makes so wide a gap too narrow, by a few tenths of an eV or, in the widest, by over 2 eV, so levels may lie further from one edge or both than is given, and one just inside the true gap may be missed. The edges' error also passes into the formation energies of charged states, and of those with a shallow or localised carrier."]}, "run_times": {"this_property": ["Our DFT code, r²SCAN single point (20 atoms, 24 k-points): 13 s on 4 vCPUs (Intel Xeon).", "Our DFT code, r²SCAN single point (20 atoms, 90 k-points): 13 s on 16 vCPUs (Intel Xeon).", "Our DFT code, r²SCAN single point with band energies, 2 runs (20 atoms, 24 k-points): 7 s (bands at 51 k-points) and 10 s (bands at 24 k-points) on 16 vCPUs.", "Our DFT code, r²SCAN single point with band energies (20 atoms, 40 k-points, bands at 4 k-points): 23 s on 4 vCPUs (Intel Xeon).", "Our DFT code, HSE06 single point with band energies (20 atoms, 12 k-points, bands at 3 k-points): 85 s on 16 vCPUs (Intel Xeon).", "Our DFT code, r²SCAN DFPT Γ-point phonons, permittivity and Born charges with their ground state (20 atoms, 24 k-points, 96-point k-mesh for the field's response in a reduced basis): 10 min on 16 vCPUs (Intel Xeon).", "pydefect, finite-size charge corrections, 23 runs: 2 to 4 s each on 4 vCPUs, summing to 57 s.", "Its runs, timed or not, include those on the perfect crystal, and any on an element, but not those behind its hull of competing phases."]}}